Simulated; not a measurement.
{"formula": "MgRh3B", "space_group": "Amm2", "property": "optical response and colour of a metal", "method": {"name": "r²SCAN", "program": "dft", "known_error": "In our tests on 21 metals, its reflectance near 633 nm missed the measured one by 4 percentage points in the median, but by 19 to 28 in copper, TiN and AuAl₂, and in an earlier test by 38 in VN."}, "notes": ["The spectrum is that of independent particles, without local fields or spin–orbit coupling. The free electrons' damping isn't calculated, but taken as 0.1 eV. The transitions between bands are smeared by 0.1 eV, and their lifetimes, which would smooth peaks and dips, are left out.", "A reflectance is a flat surface's at normal incidence, and the colour is that of its mirror reflection in daylight. They and ε are means over polarisations. The film is free-standing and has that mean ε, and the sunlight is AM1.5G. The sphere is far smaller than the wavelength, and a value for a range is a mean over photon energy.", "The lowest plasmon is taken as the first energy at which ε₁ rises through zero with an ε₂ under 2, or under 5 if that zero is sharp. The strongest peak of energy loss can lie far higher. Over 8 eV ε₁ often grazes zero, so the plasmon can be many eV wide, and another zero could have counted. Its energy hasn't been tested against measurement."], "structure": {"cell": {"a": 2.887, "b": 5.599, "c": 8.177}, "sites": [["Mg", "2a", 0, 0, 0], ["Rh", "2a", 0, 0, 0.4646], ["Rh", "4e", 0.5, 0.2428, 0.237], ["B", "2a", 0, 0, 0.7055]], "relaxed_in": "r²SCAN", "starting_structure": "a calculated one from the Alexandria database"}, "values": {"unscreened_plasma_energy_of_free_electrons_eV": 5.3, "least_unscreened_plasma_energy_over_polarisations_eV": 4.71, "polarisation_of_plasmon_and_onset": "along a", "lowest_plasmon_eV": 13.72, "interband_onset_eV": null, "reflectance_percent": {"450 nm": 55, "550 nm": 57, "633 nm": 57, "650 nm": 57}, "permittivity_at_633_nm": {"ε1": -2.9, "ε2": 16}, "interband_ε2": {"0.5 eV": 91, "0.75 eV": 50, "1 eV": 34, "1.25 eV": 22, "1.5 eV": 17, "2 eV": 16, "3 eV": 10, "5 eV": 6.4}, "plasmonic_quality_−ε1/ε2_at_633_nm": 0.18, "colour_CIELAB": {"L*": 80, "a*": -1, "b*": 2, "C*": 2}, "sunlight_absorbed_by_an_opaque_piece_percent": 34, "daylight_through_a_10_nm_film_percent": 25, "width_of_hyperbolic_range_eV": 0.0, "absorption_of_a_small_sphere_in_water_um2_per_um3": {"400 to 700 nm": 19, "700 to 1350 nm": 5.1}, "mean_interband_ε2_from_800_to_2500_nm": 38}, "ground_state": {"method": "r²SCAN", "program": "dft", "energy_above_hull_meV_per_atom": 61, "magnetic_order": "none"}, "notes_on_the_results": {"notes": ["The free electrons' plasma energy is 5.30 eV (6.2 along a, 4.8 along b and 4.7 along c). The plasmon is given for light polarised along a, where the crystal conducts best. That polarisation's ε₁ first rises through zero at 3.93 eV, but with an ε₂ of 7.4 that is too damped to count as a plasmon. The lowest zero that is sharp, or has little loss, is the plasmon at 13.72 eV.", "For light polarised along a, the ε₂ of the transitions between bands is already over 1 at 0.3 eV, the lowest energy that is looked at, so no onset is given. A clear window, in which it stays under 1 just above the plasmon, is looked for only where the plasmon lies under 5 eV.", "At 633 nm, by axis, ε is −6.7 + 12i along a, 5.1 + 20i along b and −7.0 + 16i along c. Depending on the polarisation, it reflects 59% along a, 50% along b and 60% along c, a contrast of 10 points.", "The absorption of a small sphere of it in water has no strong, clear peak between 0.5 and 5 eV, but rises to 60 μm² per μm³ by 5 eV. The sphere's plasmon needs ε₁ near −3.5 and a small ε₂.", "From 5.99 eV to 7.86 eV, ε₁ is negative for one polarisation and positive for another, and that is the widest of several such stretches. But to count as hyperbolic it has to be larger in size than ε₂ in both, and no such range is 0.05 eV wide. Within that stretch it comes nearest at 6.84 eV, where ε is −1.8 + 5.1i along a, 1.6 + 5.7i along b and −1.2 + 5.5i along c."]}, "run_times": {"this_property": ["r²SCAN single point with independent-particle optics (5 atoms, 864 k-points, 216-point k-mesh for the optics, 71 bands, k·p interpolation between the k-points): 49 s on 4 vCPUs (Intel Xeon)."]}}